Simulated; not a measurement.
{"formula": "Ba3NBr3", "space_group": "C2/m", "property": "effective masses", "method": {"name": "r²SCAN+rVV10 without spin–orbit coupling or phonons, as the bare bands' conductivity masses, averaged over each edge's carriers at 300 K", "program": "The DFT code and BoltzTraP2 26.3.1", "known_error": "We have no test on bands as narrow as its holes', whose masses depend strongly on the functional, and whose real carriers often hop as small polarons, while in our tests the electrons' masses of 12 semiconductors were 8% off HSE06's."}, "notes": ["A carrier's mass is the harmonic mean over directions.", "The distance to the next band is the least at one k-point, among the states within 0.1 eV of the edge.", "A density-of-states mass gives the effective density of states at 300 K, and can lie under the conductivity mass where a band isn't parabolic.", "Coordinates of k are in the reciprocal axes of the conventional cell.", "The remaining notes are on the crystal's structure and ground state.", "The gap in r²SCAN+rVV10 is typically 20 to 30% too narrow, by our tests."], "structure": {"cell": {"a": 9.061, "b": 13.647, "c": 8.1, "beta": 101.88}, "sites": [["Ba", "4i", 0.1044, 0, 0.3297], ["Ba", "8j", 0.2042, 0.3563, 0.2245], ["N", "4i", 0.174, 0, 0.6506], ["Br", "4g", 0, 0.166, 0], ["Br", "4h", 0, 0.2557, 0.5], ["Br", "4i", 0.3895, 0, 0.1463]], "relaxed_in": "r²SCAN+rVV10", "starting_structure": "a calculated one from the Open Quantum Materials Database"}, "values": {"electron_mass_mₑ": 0.41, "electron_masses_by_direction_mₑ": {"along a": 0.38, "normal to the ab plane": 0.41, "along b": 0.43}, "electron_density_of_states_mass_mₑ": 0.4, "effective_density_of_conduction_states_at_300_K_per_cm3": 6.3e+18, "conduction_bottom_at": "Γ", "distance_to_the_next_conduction_band_eV": 0.91, "hole_mass_mₑ": 6.7, "hole_masses_by_direction_mₑ": {"at 19° from the normal to the bc plane": 4.0, "at 19° from c": 6.2, "along b": 29}, "hole_density_of_states_mass_mₑ": 5.5, "effective_density_of_valence_states_at_300_K_per_cm3": 3.3e+20, "valence_top_at": "zone-boundary point k = (0, 1, 0.5)", "distance_to_the_next_valence_band_eV": 0.0}, "ground_state": {"method": "r²SCAN+rVV10", "program": "dft", "energy_above_hull_meV_per_atom": 7, "magnetic_order": "none"}, "run_times": {"this_property": ["r²SCAN+rVV10 single point with band energies, 5 runs (14 atoms, 3×3×3 k-mesh): from 10 s (bands at 39 k-points) to 39 s (bands at 320 k-points) on 16 vCPUs (Intel Xeon), summing to 2.0 min.", "BoltzTraP2, band interpolation and Boltzmann transport (14 atoms, 6 bands, 324 irreducible k-points): 4 s on 4 vCPUs (AMD EPYC).", "Together these used 32 vCPU-minutes."]}}